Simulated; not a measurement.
{"formula": "CoSb3", "space_group": "Im-3", "property": "the optical frequencies, with the atoms that move in each", "method": {"name": "lattice dynamics at Γ, starting from the crystal as relaxed in optB86b-vdW", "program": "VASP 6.6.1", "run_in": "optB86b-vdW", "as_run": ["VASP calculated the vibrations at Γ from displacements in optB86b-vdW, for the relaxed crystal."], "in_general": "The harmonic frequencies at the zone centre of the primitive cell are calculated in the ground state's own method and magnetic order, for a metal or an insulator. They leave out the longitudinal shift, anharmonicity and the rest of the zone, so they can't show that a crystal is stable. Against 15 or more crystals' measurements, r²SCAN's and HSE06's highest frequency was typically 2 or 3% off, more if soft. Our DFT code gives the force constants, or VASP the forces on displaced atoms, from which our own scripts take them. The scripts impose the crystal's symmetry and the acoustic sum rule, and find the modes."}, "notes": ["VASP calculated the vibrations at Γ from displacements in optB86b-vdW, for the relaxed crystal."], "structure": {"cell": {"a": 9.063}, "sites": [["Co", "8c", 0.25, 0.25, 0.25], ["Sb", "24g", 0, 0.1592, 0.3333]], "relaxed_in": "optB86b-vdW", "starting_structure": "a measured one from the Crystallography Open Database"}, "values": {"lowest_optical_vibration_at_Γ_in_cm⁻¹": 77, "highest_vibration_at_Γ_without_the_longitudinal_shift_in_cm⁻¹": 265}, "notes_on_the_results": {"notes": ["Optical vibrations at Γ in cm⁻¹, each with the element that has the largest share of its kinetic energy: 77 (×3, 98% Sb), 81 (×3, 100% Sb), 106 (×3, 100% Sb), 110 (79% Sb), 117 (×3, 89% Sb), 126 (×2, 100% Sb), 128 (×2, 79% Sb), 139 (×3, 96% Sb), 149 (100% Sb), 150 (×3, 100% Sb), 170 (×3, 90% Sb), 175 (100% Sb), 178 (×3, 100% Sb), 181 (×2, 100% Sb), 238 (×3, 86% Co), 245 (79% Co), 248 (×3, 89% Co), 258 (×2, 79% Co), 265 (×3, 84% Co). In a polar crystal these are the transverse frequencies.", "Each element's frequency in cm⁻¹, if one of its atoms moved in every primitive cell, all in step, with the other atoms held, as a root mean square over sites and directions: Co 236 and Sb 140. The root mean square of all the frequencies at Γ, with the three acoustic ones as zero, is 169 cm⁻¹."]}, "run_times": {"this_calculation": ["VASP, optB86b-vdW forces in one displaced cell for Γ phonons, 5 runs (16 atoms, 5×5×5 k-mesh): 10 to 22 min each on 16 vCPUs, summing to 78 min."]}}